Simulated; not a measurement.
{"formula": "Y6ZnGa2", "space_group": "Immm", "property": "Bader charges", "method": {"name": "r²SCAN, with Bader's analysis of the density", "program": "our DFT code", "known_error": "In our tests on over 100 crystals, our DFT code's and VASP's mean charges of an element differed by 0.01 e in the median, and by about 0.3 e at most, in perchlorates, where our DFT code's match a calculation with all the electrons."}, "notes": ["Sites are numbered by element in the order of the structure's list, and are given only where an element's atoms differ by 0.05 e or more.", "A Bader charge is not an oxidation state: in a salt it's usually smaller, and in an alloy it also counts how the atoms share the space.", "Our own script averages the atoms' charges, and gives any maximum of the density on a bond between two like atoms of a non-metal or metalloid to those atoms.", "Electrons between the atoms, as in an electride, count as an atom's unless the density has a maximum there."], "values": {"mean_charges_e": {"Y": 1.1, "Zn": -2.36, "Ga": -2.12}, "charges_of_unlike_sites_e": {"Y1": 1.24, "Y2": 0.78, "Y3": 1.28, "Zn1": -2.15, "Zn2": -2.58}, "mean_basin_volumes_Å3": {"Y": 22.8, "Zn": 41.1, "Ga": 32.3}}, "structure": {"cell": {"a": 9.67, "b": 9.625, "c": 10.433}, "sites": [["Y", "8l", 0, 0.2986, 0.3238], ["Y", "8m", 0.1943, 0, 0.2439], ["Y", "8n", 0.1781, 0.2719, 0], ["Zn", "2a", 0, 0, 0], ["Zn", "2c", 0.5, 0.5, 0], ["Ga", "4e", 0.3493, 0, 0], ["Ga", "4j", 0.5, 0, 0.3797]], "relaxed_in": "r²SCAN", "starting_structure": "a calculated one from the Alexandria database"}, "ground_state": {"method": "r²SCAN", "program": "our DFT code", "energy_above_hull_meV_per_atom": 24, "magnetic_order": "none"}, "run_times": {"this_property": ["Our DFT code, r²SCAN single point with Bader charges (18 atoms, 192 k-points): 21 s on 16 vCPUs (AMD EPYC)."]}}